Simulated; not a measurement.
{"material": "amorphous Ni₆₇Mo₁₉Cu₁₄", "family": "amorphous metals", "design": {"base": "Ni", "second": "Cu", "second_percent": 14, "third": "Mo", "third_percent": 19, "fourth": null, "fourth_percent": 0}, "nominal_atomic_percent": {"Cu": 14.0, "Mo": 19.0, "Ni": 67.0}, "method": "The learned potential PET-MAD-S 1.6 cooled 6 melts of about 100 atoms (starting temperature 1800 to 1900 K) at 45 to 130 K/ps, with its pressure corrected to DFT's, to 45% of their starting temperature, and then to 300 K in a few ps. r²SCAN then relaxed each glass's atoms and volume at 0 K. So fast a quench leaves more disorder than a real glass has, and the composition may really crystallise or unmix. VASP then calculated the cells in r²SCAN at one k-point, without spin. A cell counts as relaxed if no force is over 0.15 eV/Å. For the moduli, our DFT code relaxed the atoms of each cell further, to a tolerance of 0.01 eV/Å, in r²SCAN at one k-point, at VASP's volume and with spin treated as in VASP. In the cells that gave moduli, no atom moved by more than 0.14 Å. Our DFT code then relaxed the atoms again under each of six strains, at ±1%. A cell gives no moduli if an atom then moves by over 0.15 Å. The cells that stay elastic may be stiffer than the others. A standard error from two or three cells can be far too small. One k-point is coarse for a metal, so a finer mesh could move the moduli either way. The moduli are Voigt's averages, an upper bound. Neighbours are counted within the mean of their solid-angle shells, and their means are over the atoms. The mean bond length averages each kind of bond's median. In the list of neighbours alone, the pairs of Mo with any metal are instead counted up to the first minimum in each pair's radial distribution function, pooled over our metallic glasses: 3.50 Å for Cu–Mo, 3.76 Å for Mo–Mo and 3.40 Å for Mo–Ni. Those minima are broad, and cutoffs that were 0.1 Å shorter would lower the count around Mo by 2%. The longest of those pairs needn't touch. The solid-angle shells leave out a large atom's furthest neighbours, so the mean coordination number is under this list's average of 12.7, and the mean bond length is shorter than it would be over this list's pairs. Counts up to those minima weren't in the check against measurements. The formation energy is from the elements' crystals and molecules, whose runs had their own cutoff and k-meshes, with no correction.", "check_against_measurements": {"summary": "Against measurements on amorphous metals, this method's mean error, and its root-mean-square error in a change, were: density 3% high and 9% (31 cases); Young's modulus 9% low and 17% (58 cases, and 2 with no value). Over amorphous materials of all sorts, they were 1% high and 2% for 50 bond lengths, and 1% high and 13% for 53 coordination numbers. No formation energy or thermal conductivity was compared. Magnetisations were compared almost only for alloys rich in Fe, Co and Ni. The spins start parallel, so a dilute alloy can keep a moment here and really be no ferromagnet, as Co₄₅Y₅₅ did, with 0.12 T. Moduli for which DFT relaxed the atoms under strain, as here, weren't compared with measurements. In those that were, a learned potential proposed how the atoms shift, which relaxes them less fully, and so gives stiffer values. So this record's method is probably further below measured moduli, on average, than that comparison shows.", "properties": {"density": {"bar": "missed, with an error in a change of 9%, against a bar of 5.5% and 80% for predicting no change", "least_change_taken_as_resolved": "10%"}, "Young's modulus": {"bar": "unchecked", "least_change_taken_as_resolved": "22%"}}}, "density_g_per_cm3": {"mean": 9.434, "standard_error": 0.01, "cells": 4}, "youngs_modulus_gpa": {"mean": 125.335, "standard_error": 10.014, "cells": 3}, "mean_coordination": {"mean": 12.275, "standard_error": 0.054, "cells": 4}, "mean_bond_length_angstrom": {"mean": 2.539, "standard_error": 0.002, "cells": 4}, "formation_energy_ev_per_atom": {"mean": 0.145, "standard_error": 0.002, "cells": 4}, "reuss_lower_bound_on_youngs_modulus_gpa": 103.209, "neighbours": {"Cu": {"Cu": {"number": 2.143, "median_distance_angstrom": 2.448}, "Mo": {"number": 1.929, "median_distance_angstrom": 2.773}, "Ni": {"number": 8.232, "median_distance_angstrom": 2.508}}, "Mo": {"Cu": {"number": 1.421, "median_distance_angstrom": 2.773}, "Mo": {"number": 2.947, "median_distance_angstrom": 2.889}, "Ni": {"number": 10.211, "median_distance_angstrom": 2.597}}, "Ni": {"Cu": {"number": 1.72, "median_distance_angstrom": 2.508}, "Mo": {"number": 2.896, "median_distance_angstrom": 2.597}, "Ni": {"number": 7.642, "median_distance_angstrom": 2.485}}}, "notes_on_the_results": {"remarks": ["4 of the 6 melts showed Bragg peaks at first, and ended amorphous only when cooled again, faster.", "2 of the 6 melts ended with crystallites or stacked layers, and are left out.", "Cell 5 gave no elastic constants. An atom moved by over 0.15 Å under a strain of 1%, which doesn't count as elastic."]}, "run_times": ["tight r²SCAN relaxation in our DFT code, 4 runs (100 atoms): 29 to 43 s each on 16 vCPUs (AMD EPYC).", "r²SCAN relaxations in our DFT code at a strain of each sign, 19 runs (100 atoms): 55 to 186 s each on 16 vCPUs (AMD EPYC, Intel Xeon)."]}